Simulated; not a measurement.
{"formula": "La4Ir2Pt", "space_group": "I-42d", "property": "electric field gradients and quadrupole couplings", "method": {"name": "r²SCAN", "program": "dft", "known_error": "These runs use's own PAW data, which differ from the ground state's."}, "notes": ["The gradients are for atoms at rest. Vzz is the tensor's principal value of largest size. A coupling is the size of eQVzz/h, for the isotope's tabulated quadrupole moment Q (Stone, IAEA, INDC(NDS)-0833, 2021).", "Spin–orbit coupling is left out, which can move the gradients at and beside Ir and Pt. In our tests it moved some heavy elements' by next to nothing, and Bi's in Bi₂Se₃ by over half.", "We haven't compared a gradient at Pt with measurement, so the known error doesn't cover it."], "caution": "Some of these results are doubtful; see the notes after them.", "structure": {"cell": {"a": 9.099, "c": 8.951}, "sites": [["La", "16e", 0.0579, 0.1907, 0.3234], ["Ir", "8d", 0.3695, 0.25, 0.125], ["Pt", "4a", 0, 0, 0]], "relaxed_in": "r²SCAN", "starting_structure": "a calculated one from the Alexandria database"}, "values": {"sites": {"La": {"Vzz_1e21_V_per_m2": -5.2, "asymmetry": 0.41, "isotope": "139La", "quadrupole_coupling_size_MHz": 25.9, "highest_NQR_line_MHz": 5.45}, "Ir": {"Vzz_1e21_V_per_m2": -30.8, "asymmetry": 0.25, "Vzz_axis": "at right angles to c", "isotope": "191Ir", "quadrupole_coupling_size_MHz": 608, "highest_NQR_line_MHz": 307}, "Pt": {"Vzz_1e21_V_per_m2": -27.3, "asymmetry": 0.0}}}, "ground_state": {"method": "r²SCAN", "program": "dft", "energy_above_hull_meV_per_atom": 0, "magnetic_order": "none"}, "notes_on_the_results": {"notes": ["By Löwdin's projections in the DFT code, Ir's d orbitals hold 8.17 electrons, and dxy + dx²−y² − (dxz + dyz)/2 − dz² is −0.07, with z along the axis of Vzz. These counts move charge from anions to cations, so they compare only between sites with like neighbours, and to about 0.03 electron. A positive imbalance makes Vzz more positive, but uneven p orbitals, which aren't counted, often outweigh it.", "The gradient at Pt is what is left of large parts that cancel.", "The gradient at Ir is less sure than the known error says.", "At La and Pt, a coarser mesh of k-points may change the gradient by up to a quarter, or by 0.04 × 10²¹ V/m² where it is small.", "The remaining notes are on the crystal's structure and ground state.", "Spin–orbit coupling takes the ground state's density of states at the Fermi level from 0.17 to 0.22 per eV per atom."]}, "run_times": {"this_property": ["r²SCAN single point with electric field gradients (14 atoms, 8×8×8 k-mesh): 1.9 min on 4 vCPUs (Intel Xeon).", "r²SCAN single point with electric field gradients on a coarser k-mesh as a check (14 atoms, 256 k-points): 66 s on 4 vCPUs (Intel Xeon).", "r²SCAN single point (14 atoms, 256 k-points): 77 s on 4 vCPUs (AMD EPYC).", "Together these used 17 vCPU-minutes."]}}